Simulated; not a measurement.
{"formula": "LiSrTa2O6(OH)", "space_group": "Ama2", "property": "spontaneous polarisation and its reversal", "method": {"name": "r²SCAN, by the Berry phase along a path from a relaxed non-polar structure, at 0 K", "program": "The DFT code, with our own scripts for that structure, the path, the branch and the barrier", "known_error": "In our only test against measurement of a route that moves protons, the tilting of thiourea's molecules, the polarisation was 1.9 times the measured one, and in ice a route that passes them between molecules gave one opposite to the molecules' own dipoles."}, "notes": ["The polarisation is the change from the reference, a non-polar structure halfway to the reversed crystal, on the one branch that the Berry phase follows over 6 points of a path from there to the crystal, which are interpolated and not relaxed. It is the charge that this route carries, and one that moves other atoms, or turns whole molecules, can give another size or the opposite sign.", "Protons move on this route. One that turns whole molecules or groups right over isn't tried, and may be far easier, with a polarisation of another size or the opposite sign.", "The reference was relaxed with its symmetry held, and is given with its own axes, origin and order of sites.", "The reference is the top of the path. Another route could be easier.", "The ideal field comes from the path's steepest slope of the energy against the polarisation, with the whole crystal turning over at once. Real crystals switch at far lower fields, by moving the walls between domains, if they don't break down first.", "Of two far references that were found, DFT was given only the one that a learned potential, PET-OMat, chose after relaxing each itself. No value here is the potential's.", "References were sought only in the crystal's primitive cell. An antipolar order that needs a larger cell wasn't tried, and could lie far lower, even below the crystal.", "The values leave out spin–orbit coupling.", "The remaining notes are on the crystal's structure and ground state.", "The gap in r²SCAN is typically 20 to 30% too narrow, by our tests."], "caution": "Some of these results are doubtful; see the notes after them.", "values": {"spontaneous_polarisation_μC_per_cm2": 38.6, "switching_barrier_upper_bound_meV_per_atom": 48.2, "polar_well_depth_upper_bound_meV_per_atom": 48.2, "ideal_switching_field_upper_bound_MV_per_cm": 24.3, "its_components_along_the_axes_μC_per_cm2": {"c": 38.6}, "quanta_between_branches_μC_per_cm2": {"c": 104}, "shifts_along_the_polarisation_Å": {"Li": 0.24, "Sr": 0.13, "Ta1": 0.25, "Ta2": 0.05, "O1": 0.02, "O2": 0.13, "O3": 0.16, "O4": -0.35, "O5": -0.15, "O6": 0.23, "O7": -0.04, "H": 0.23}, "reference_band_gap_eV": 2.58, "reference_energy_above_the_crystal_meV_per_atom": 48.2, "reference_structure": {"space_group": "Cccm", "cell": {"a": 5.463, "b": 17.674, "c": 5.653}, "sites": [["Li", "4a", 0, 0, 0.25], ["Sr", "4e", 0.25, 0.25, 0], ["Ta", "8l", 0.2432, 0.6311, 0], ["O", "4f", 0.25, 0.75, 0], ["O", "8h", 0, 0.136, 0.25], ["O", "8h", 0, 0.352, 0.25], ["O", "8l", 0.2125, 0.5248, 0], ["H", "4d", 0, 0.5, 0]]}}, "structure": {"cell": {"a": 5.562, "b": 5.531, "c": 18.736}, "sites": [["Li", "4a", 0, 0, 0], ["Sr", "4b", 0.25, 0.2483, 0.2437], ["Ta", "4b", 0.25, 0.2489, 0.6316], ["Ta", "4b", 0.25, 0.2478, 0.8587], ["O", "4a", 0, 0, 0.1239], ["O", "4a", 0, 0, 0.346], ["O", "4a", 0, 0, 0.6433], ["O", "4a", 0, 0, 0.8323], ["O", "4b", 0.25, 0.2054, 0.9539], ["O", "4b", 0.25, 0.2311, 0.5242], ["O", "4b", 0.25, 0.2863, 0.7351], ["H", "4b", 0.25, 0.0777, 0.4992]], "relaxed_in": "r²SCAN", "starting_structure": "a calculated one from the Materials Cloud three-dimensional crystals database, as copied in the data set Massive Atomic Diversity"}, "ground_state": {"method": "r²SCAN", "program": "dft", "energy_above_hull_meV_per_atom": 19, "magnetic_order": "none"}, "notes_on_the_results": {"notes": ["The shifts of the crystal's sites run from the reference to the crystal, and are measured from the mean of the O atoms. The largest shift in any direction is 0.49 Å, of H.", "The path has a gap at every point that was calculated.", "The search went on to far references, which take a large shear, or a shift of over 1.2 Å for some atom or 0.56 Å as a root mean square. Their paths' values are printed only for comparison, since a real crystal may well not switch by so long a route.", "A far one, in space group P2_1/m, lies 79.2 meV per atom above the crystal. It gives no firm polarisation, since on the way to it the gap closes, or falls under 0.15 eV, in r²SCAN (whose gaps are usually too narrow). Followed across the little gap that is left, its path gives a polarisation of 38.6 μC/cm² along +c and a barrier of at most 1707 meV per atom, which are too unsure to be given as values."]}, "run_times": {"this_property": ["r²SCAN relaxation, 3 runs (24 atoms): from 8 s (36 k-points, 2 steps) to 42 s (32 k-points, 15 steps) on 16 vCPUs (Intel Xeon), summing to 64 s.", "r²SCAN single point, 2 runs (24 atoms): 14 s (189 k-points) and 18 s (168 k-points) on 16 vCPUs (Intel Xeon).", "r²SCAN single point with band energies, 2 runs (24 atoms, 36 k-points): 13 s (bands at 73 k-points) and 31 s (bands at 97 k-points) on 16 vCPUs (Intel Xeon).", "r²SCAN single point with band energies, 2 runs (24 atoms, 36 k-points): 16 s (bands at 23 k-points) and 20 s (bands at 5 k-points) on 4 vCPUs (Intel Xeon).", "r²SCAN single point with Berry-phase polarisation, 6 runs (24 atoms, 5×5×5 k-mesh): 34 to 81 s each on 4 vCPUs (Intel Xeon), summing to 5.0 min.", "r²SCAN single point with Berry-phase polarisation, 20 runs (24 atoms, 5×5×5 k-mesh): 11 to 37 s each on 16 vCPUs, summing to 7.3 min.", "The learned potential PET-OMat, screening of polarisation-switching paths (24 atoms, 2 paths): 47 s on 4 vCPUs (AMD EPYC).", "Together these used 3.0 vCPU-hours."]}}